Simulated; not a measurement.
{"formula": "Cs2ZrF6", "space_group": "P-3m1", "property": "point defect", "of": {"defect": "Cr on Zr's site"}, "method": {"name": "r²SCAN supercell at one k-point, searched from several starting structures in PBEsol, relaxed in VASP, given its energies by single points in our DFT code, corrected for its size, and set against HSE06's band edges", "program": "VASP 6.6.1 for the supercells' structures, with our DFT code for their energies, our DFT code for the band edges and the permittivity, our DFT code for the search for higher spins, and pydefect 0.10.1 for the correction", "known_error": "Twenty-nine levels of Ti to Cu, nearly all in tetrahedral semiconductors, were 0.2 eV from measured ones on average, but both in gaps of over 3.5 eV were 0.8 too high; formation energies were 0.5 eV off for Schottky and Frenkel pairs, nearly all in halides, and a like calculation of neutral oxygen vacancies was 0.8 eV off. All those tests but the oxygen vacancies' had VASP's energies for the supercells, and not our DFT code's. For those energies the cells weren't relaxed again in our DFT code, which would usually change the energies only slightly. A capture's relaxation and emission peak are more sensitive to that."}, "notes": ["Charges from +2 to −2 were calculated, in a supercell of 54 atoms whose images lie 10.0 Å apart. There, at one mean-value k-point, away from Γ, VASP relaxed 32 defect structures with PBEsol, and then, with r²SCAN, the best at each charge that the defect held. A relaxation stops, often at its first step in the second functional, once it is predicted to gain under 4 meV more in the first or 8 meV in the second, and that gain is counted. One that runs out of steps may have up to 50 meV left. The size correction (after Kumagai and Oba) uses a static permittivity of 7.5 to 7.6 by axis.", "The remaining notes are on the crystal's structure and ground state.", "The gap of a halide in r²SCAN is typically 25 to 35% too narrow, by our tests."], "caution": "Some of these results are doubtful; see the notes after them.", "values": {"host_band_gap_eV": 9.22, "stable_charges": null, "transition_levels": [{"charges": "+2/+1", "above_valence_band_eV": null, "below_conduction_band_eV": null}, {"charges": "+1/0", "above_valence_band_eV": 2.55, "below_conduction_band_eV": 6.67}, {"charges": "0/-1", "above_valence_band_eV": 4.81, "below_conduction_band_eV": 4.41}, {"charges": "-1/-2", "above_valence_band_eV": 9.06, "below_conduction_band_eV": 0.16}], "formation_energy_with_fermi_level_at_valence_band_top_eV": {"+2": null, "+1": -2.47, "0": 0.08, "-1": 4.89, "-2": 13.95}, "formation_energy_with_fermi_level_in_mid_gap_eV": 0.08, "growth_for_these_energies": {"favours_the_defect": "most", "chemical_potentials_from_elements_at_0_K_eV": {"Cr": -10.39, "Zr": -16.26}, "in_equilibrium_with": ["solid Cs₂CrF₆ from the Materials Project"]}, "unpaired_electrons": {"+2": 0, "+1": 1, "0": 2, "-1": 3, "-2": 4}, "capture_of_a_carrier": {"charge_before": -1, "captures": "hole", "zero_phonon_line_eV": 4.81, "relaxation_energy_eV": 1.42, "mean_phonon_energy_meV": 53, "huang_rhys_factor": 26.8, "classical_barrier_to_nonradiative_capture_eV": 2.03, "emission_peak_if_radiative_eV": 3.39, "emission_width_at_300_K_eV": 0.73}}, "structure": {"cell": {"a": 6.4, "c": 4.977}, "sites": [["Cs", "2d", "1/3", "2/3", 0.3023], ["Zr", "1a", 0, 0, 0], ["F", "6i", 0.1521, 0.8479, 0.7771]], "relaxed_in": "r²SCAN", "starting_structure": "a measured one from the Crystallography Open Database"}, "ground_state": {"method": "r²SCAN", "program": "our DFT code", "energy_above_hull_meV_per_atom": 0, "magnetic_order": "none"}, "notes_on_the_results": {"notes": ["Aligned by the mean electrostatic potential, HSE06's valence-band top lies 1.06 eV below r²SCAN's, and its conduction-band bottom 0.48 eV above r²SCAN's, whose gap is 7.68 eV with the supercell's settings. Unless it is said below, a deep level stays put while those edges move, so its depth changes by that edge's shift.", "The formation energies and levels are from single points in our DFT code with r²SCAN, at the same k-point, on the structures that VASP relaxed: the perfect cell's and the defect's at charges of +2, +1, 0, −1 and −2. The elements' energies are our DFT code's too, as the chemical potentials are. The structures, the spins, the orbitals that decide which states count and the relaxation that follows a capture are VASP's. So are r²SCAN's own gap and band edges above, and the energy by which the perfect crystal traps a carrier, which therefore compares only roughly with the energies here.", "At a charge of +2, it has 6 F at 1.74 Å, where Zr had 6 F at 2.02 Å. At a charge of +1, with one unpaired electron and 93% of the atoms' spin on one Cr, it has 6 F at 1.78 Å, where Zr had 6 F at 2.02 Å. At a charge of 0, with two unpaired electrons and 97% of the atoms' spin on one Cr, it has 6 F at 1.84 Å, where Zr had 6 F at 2.02 Å. At a charge of −1, with three unpaired electrons and 97% of the atoms' spin on one Cr, it has 6 F at 1.93 Å, where Zr had 6 F at 2.02 Å. At a charge of −2, with four unpaired electrons and 98% of the atoms' spin on one Cr, it has 5 F at 2.00 to 2.35 Å, where Zr had 6 F at 2.02 Å (of which 1 F is now 2.53 Å away).", "Where a closed shell's last filled and first empty orbitals lay close in energy and were at least partly localised, our DFT code relaxed it in r²SCAN both without spin and as a triplet. For the charge of +2, where they lay 0.08 eV apart, the triplet puts a hole into the valence band, and so isn't counted as a state of the defect; its total energy is 0.17 eV higher than the closed shell's. No state with opposed spins and no net moment was sought.", "At a charge of −1 the defect can capture a hole from the valence-band top, which frees 4.81 eV. The atoms then move, by 4.3 amu^½ Å in mass-weighted distance, and give 1.42 eV to phonons, so the emission peaks at 3.39 eV. Of that relaxation, 0.61 eV is the correction for the cell's size, mostly for the ions' polarisation beyond it. The motion and its forces are only those within the cell. By the forces that set off that motion, the phonons' mean energy is 53 meV, and so the Huang–Rhys factor is 27. That makes the band 0.64 eV wide at half its height in the cold, and 0.73 eV at 300 K. The two states' parabolas cross 2.0 eV up, which is the classical barrier to capture without light. Any error in HSE06's gap passes into these energies. Stiff modes rule the phonons' mean energy, so the Huang–Rhys factor is a lower bound. This isn't the light of a transition within Cr's own d or f shells, which wasn't calculated. The hole is taken from its band's edge, though by this method it first traps itself in this crystal, by 1.92 eV, which would lower the zero-phonon line by as much. In our tests in GaN, this method's emission peaks were 0.15 to 0.9 eV too low.", "At a charge of 0 and −2 at least one starting structure didn't settle, or rearranged the whole cell, and is left out. Where Cr has a partly filled d or f shell, its levels are less sure, since r²SCAN misplaces such a shell. That near the conduction-band bottom, and at so high a charge, (−1/−2) may not lie in the gap at all, given the error of the correction for the cell's size.", "This method gives each carrier all of its band edge's move from r²SCAN to HSE06, or none of it, though a carrier may really take a part. Carriers that several atoms near the defect share are given none, which may leave the calculated state too low at a charge of +2 and +1. So the energy at a charge of +2 turns on that, and isn't settled. That leaves the list of stable charges and the level (+2/+1) unsettled.", "These numbers aren't settled, and are only for information. The charges that came out stable are +2, +1, 0, −1 and −2. With the Fermi level at the valence-band top, the formation energy came out at −2.94 eV at a charge of +2. Counted from the valence-band top, the runs put the level (+2/+1) at 0.47 eV.", "F₂ is taken as no richer than at 1000 K and 1 bar, and all else is at 0 K. With the Fermi level less than 2.47 eV above the valence-band top, or less than 4.33 eV below the conduction-band bottom, its energy is below zero, so it would form until it had pushed the Fermi level back.", "The level (−1/−2) lies inside r²SCAN's own conduction band, and would leave the gap if it moved with that edge to HSE06's. By this method, the last hole at a charge of +2 is bound hardly more deeply, if at all, than one that traps itself in the perfect crystal, which gains 1.92 eV with its self-interaction avoided. So it may belong or pass to the host, and that charge may not be stable. By this method, the last electron at a charge of −2 is bound hardly more deeply, if at all, than one that traps itself in the perfect crystal, which gains 1.42 eV with its self-interaction avoided. So it may belong or pass to the host, and that charge may not be stable. Only the nearest neighbours are listed, so longer bonds may be left out. HSE06 often makes so wide a gap too narrow, by a few tenths of an eV or, in the widest, by over 2 eV, so levels may lie further from one edge or both than is given, and one just inside the true gap may be missed. The edges' error also passes into the formation energies of charged states, and of those with a shallow or localised carrier.", "The remaining notes are on the crystal's structure and ground state.", "Learned potentials relaxed some other structures of this formula and put them higher, and DFT didn't calculate them, so one may still be lower."]}, "run_times": {"this_property": ["Our DFT code, r²SCAN single point (9 atoms, 60 k-points): 10 s on 4 vCPUs (Intel Xeon).", "Our DFT code, HSE06 single point with band energies (9 atoms, 36 k-points, bands at 2 k-points): 24 s on 16 vCPUs (Intel Xeon).", "Our DFT code, r²SCAN single point with band energies (9 atoms, 150 k-points, bands at 4 k-points): 12 s on 4 vCPUs (Intel Xeon).", "Our DFT code, r²SCAN DFPT Γ-point phonons, permittivity and Born charges with their ground state (9 atoms, 60 k-points, further k-points of its own for the field's response): 15 s on 16 vCPUs (AMD EPYC).", "pydefect, finite-size charge corrections, 25 runs: 1 to 3 s each on 4 vCPUs, summing to 58 s.", "Our DFT code, r²SCAN relaxation of a supercell's atoms, to compare its spins, 2 runs (54 atoms, 1 k-point): 2.8 min (2 steps) and 4.9 min (spin-polarised, 4 steps) on 4 vCPUs (Intel Xeon).", "Our DFT code, r²SCAN single point, 6 runs (54 atoms, 1 k-point): from 34 s to 1.8 min (spin-polarised) on 4 vCPUs (Intel Xeon), summing to 7.1 min.", "Its runs, timed or not, include those on the perfect crystal, and any on an element, but not those behind its hull of competing phases."]}}